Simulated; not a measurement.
{"title": "Selective deposition: a molecule's loss from a full layer of SiMe₂(nOct)(NMe₂) [(dimethylamino)dimethyl(octyl)silane] on bare Ru(0001), by H₂O [water]", "notation": "A star marks what is bound to the surface. Where an atom or a bond is called the face's, it may be the layer's.", "scope": "Only a few sorts of loss were searched, and “the by-product” is whatever leaves the layer. The co-reactant has to react within the layer. Any that splits elsewhere on the metal and diffuses in is left out. No other isomer of what leaves was searched.", "series": [{"series": "Selective deposition: a molecule's loss from a layer of SiMe₂(nOct)(NMe₂) [(dimethylamino)dimethyl(octyl)silane] on each surface, by H₂O [water]", "what_changes": "the surface"}, {"series": "Selective deposition: a molecule's loss from a layer of each inhibitor on bare Ru(0001), by H₂O [water]", "what_changes": "the inhibitor"}, {"series": "Selective deposition: a molecule's loss from a layer of SiMe₂(nOct)(NMe₂) [(dimethylamino)dimethyl(octyl)silane] on bare Ru(0001), by each co-reactant", "what_changes": "the co-reactant"}], "method": {"slab": "The slab was cut from the bulk crystal, with 4 atomic layers. The lowest 2 are held at the bulk's places. Its pattern was then repeated in a wider cell. It carries a layer of SiC₁₂H₂₈N from SiMe₂(nOct)(NMe₂), held by C–Ru and N–Ru bonds (SiMe₂(nOct)(NMe₂) → SiC₁₂H₂₈N* + ½ H₂), with 3 in the cell, or 1.9 per nm². Learned potentials proposed that packing, and it's full by our own criterion. For each sort of loss up to three molecules were tried, from the half that the potential finds better held (or the nearest pairs, for a disulfide), and the easiest is given. A weaker one may go sooner, and the last ones later. For this record DFT relaxed all but the 50 held atoms of the slab's 226 (Ru₁₀₀Si₃C₃₆H₈₄N₃), in a periodic cell of 13.49 by 13.49 Å at 120° (1.57 nm²) that is 32.5 Å high.", "dft": "Plane-wave PAW DFT, with a cutoff of 540 eV (around which the plane waves fade out), a 2×2 mesh of k-points shifted from Γ by 0.5 and 0.5 of a step, Gaussian smearing of 0.2 eV and a dipole correction. Each gas is one molecule in a box, at the same cutoff. Structures were converged on r²SCAN+rVV10's own forces, to 0.03 eV/Å unless a doubt says otherwise, by our optimiser, in which a learned potential only chooses the next point. Each energy is then a single point with a search for lower electronic states, magnetic ones included. The values in optB88-vdW, rev-vdW-DF2 and RPBE are such single points on r²SCAN+rVV10's structures, and not those methods' own minima or saddles. RPBE has no dispersion term, so can put a state that dispersion binds, as it does a large adsorbed molecule, far too high.", "search_for_poses": "The bound state is the lowest unreacted one that the searches for reactions met, so only places near the reacting sites were tried.", "search_for_reactions": "The sorts of reaction were chosen by rule, from the molecule's groups and the face's sites. Each was searched with the potential PET-MAD (PET-MAD-S 1.6, learned from r²SCAN without spin), with D3(BJ) added, from many docked starts at a few sites of each kind, by climbing from half-made bonds and by driving them. DFT followed the likeliest paths of the likeliest sorts, going by their tops and by how firmly their products are held. A product is its own path's, and a lower one may lie at another site. A saddle has a negative curvature in DFT, and was followed down on both sides. No barrier was searched for between the gas, the bound state and a path's own start. A lower path, or another reaction altogether, may exist.", "warnings": "The optimiser's points go through the program's interface for dynamics, which can warn of a trajectory's energy whenever the search jumps to an unrelated structure. A real change of electronic state at a given structure shows against its single point, and is then listed as a doubt.", "states": "All of these are r²SCAN+rVV10's, unless a key names another method. An atom's number is its place in the cell, and a bonded neighbour is any atom within about 1.3 times the sum of the covalent radii, which at a saddle can be a mere contact. Energies count from the surface before the step, with any arriving gas far away. An imaginary wavenumber is from DFT's curvature along a direction that the optimiser's model gave, so its size is a lower limit. Where a molecule has no bound empty level, its LUMO is a state of its box. A d band's centre is taken from 10 eV below the Fermi level to 5 eV above. The dipole is the whole cell's, and is positive where its positive end is on top. Lists of vibrations hold the other atoms still, and so can give a smaller imaginary one. Positions are those of the molecule and the atoms that hold it, with the vacuum along +z."}, "known_errors": ["This method's transition states missed our check against measurements: r²SCAN+rVV10 put 18 of 19, mostly of small molecules on silicon and metals, lower against the gas than experiments do, and was off by 0.38 eV on average (76% of their mean size, or 3.7 decades in a rate at 250 °C), and rev-vdW-DF2 by 0.30 eV (59%). A second check judged r²SCAN+rVV10's mean errors by pass marks that we fixed beforehand. Its measurements are mostly of small molecules, and its desorptions mostly of weakly bound ones, near 200 K. The 55 free-energy barriers to desorption from metals were 22% off, mostly too high, which passes, but is no better than guessing one value for all (rev-vdW-DF2 was 30% off, mostly too low, and misses). Without Au and Ag r²SCAN+rVV10's error is 32%, which would miss. The 31 on bare oxides and graphite were 18% off, which passes (rev-vdW-DF2 was 29% off, and misses). The 20 prefactors of desorption were 1.5 decades off, mostly too high, which only just passes, but is no better than guessing one value for all. The 16 free-energy barriers to a first reaction on metals were 26% off, mostly too low, which misses (rev-vdW-DF2 was 26% off, mostly too low, and misses). The 14 free-energy barriers to a layer's decomposition on metals were 51% off, mostly too high, which misses, and is no better than guessing one value for all (rev-vdW-DF2 was 50% off, and misses). The worst was four times too high, in a perfect layer that left its fragments no free site, and 3 more layers gave no value. The 10 chances that a precursor reacts at a collision were 4.2 decades off, too high in 8, which misses, and is no better than guessing one value for all (rev-vdW-DF2 was 4.0 decades off, too high in 8, and misses). About half of those references are our estimates from the dose that saturates a face, whereas the calculation is for its best site. The 12 chances that H₂ or CH₄ reacts at a collision with a metal were 1.6 decades off, too high in 12, which passes (rev-vdW-DF2 was 1.0 decades off, too high in 10, and passes). The 43 full layers' densities were 27% off, which misses. On metals the outcome was right for 42 of 43 molecules that react on heating, and 18 of 27 that leave whole, which misses. Another 5 of its slowest cases hadn't ended. No rate was checked for a precursor of Mo, Ru or Hf, on a native oxide, or for any precursor on a layer.", "Outside the rates, energies are electronic ones, extrapolated to no smearing, with no zero-point, thermal or entropy terms and no spin–orbit coupling. They hold for this slab and coverage, and the slab's size wasn't varied for this case.", "The layer is one small, perfect patch, and its neighbours' rearranging adds noise to every energy. A molecule beside a gap, a step or an earlier loss may go much sooner. One that has made further bonds to the face or to its neighbours, which this layer leaves out, may go much later.", "These are calculated steps on ideal slabs, and no forecast of whether or where a film grows, even where the methods agree. A rule that we built on such steps called 22 of 50 published cases of selective deposition rightly (44%), where always saying “no selectivity” gets 25."], "doubts": ["Some of these results are doubtful; see the notes after them."], "binding": {"value": {"quantity": "adsorption energy, which is negative where it binds. With its sign turned it's the barrier to desorption, if none lies in the way of adsorption"}, "held_by": "no bond or hydrogen bond, going by distances", "shortest_distances_Å": {"its O to the face's Ru": 2.4}, "states": {"the surface alone": {"bonded_neighbours_Å": {"Ru82": "9 Ru at 2.55 to 2.76"}, "bader_charges_e": {"Ru82": -0.08}, "work_function_eV": 3.15, "d_band_centres_from_the_fermi_level_eV": {"Ru82": -1.69}, "dipole_e_Å": 1.75}, "the free molecule": {"bonded_neighbours_Å": {"O227": "H228 0.96, H229 0.96", "H228": "O227 0.96"}, "bader_charges_e": {"O227": -1.13, "H228": 0.57}, "homo_lumo_gap_eV": {"r²SCAN+rVV10": 7.22}}, "the bound molecule": {"bonded_neighbours_Å": {"Ru82": "9 Ru at 2.57 to 2.77", "O227": "H229 0.97, H228 0.98", "H228": "O227 0.98"}, "bader_charges_e": {"Ru82": 0.07, "O227": -1.17, "H228": 0.57, "sum over the atoms from the gas": -0.03}, "work_function_eV": 3.12, "dipole_e_Å": 1.78}}, "vibrations": {"method": "r²SCAN+rVV10, harmonic, with imaginary wavenumbers written as negative", "moving_atoms": "H2O", "zero_point_energy_less_the_reactants_eV": 0.05, "wavenumbers_per_cm": [3626, 3541, 1578, 504, 437, 178, 170, 114, 98]}, "positions_Å": "Ru82 1.38 14.80 12.33; O227 1.29 14.95 14.72; H228 0.54 15.56 14.63; H229 2.06 15.54 14.71"}, "reactions": [{"sort": "the group's replacement by the co-reactant", "equation": "C₁₂H₂₈NSi* + H₂O → SiMe₂(nOct)(NMe₂) + OH*", "reacting_bonds": {"where_the_path's_search_began": "at a Ru atom bonded to nine Ru, for the first molecule that was tried", "bonds_to_form": ["H228–C190"], "bonds_to_break": ["O227–H228"], "pairs_that_the_search_drew_together": ["O227–Ru84"], "bonds_free_to_break_or_stay": ["C190–Ru78", "C190–Ru79", "C190–Ru83", "N219–Ru99"]}, "outcome": "Three saddles were found on the path.", "doubts": ["Some of these results are doubtful; see the notes after them."], "values": [{"quantity": "barrier, from the bound molecule to the highest saddle"}, {"quantity": "energy of the highest saddle, from the reactants apart", "eV": {"optB88-vdW": 0.45, "rev-vdW-DF2": 0.45, "RPBE": 1.52}}, {"quantity": "largest rise to a saddle on the path itself, between the two states that give it in r²SCAN+rVV10", "definition": "The energy of saddle 3 less that of intermediate 2. It's the path's largest rise from a minimum to a later saddle.", "eV": {"r²SCAN+rVV10": 1.27, "optB88-vdW": 0.98, "rev-vdW-DF2": 1.11, "RPBE": 0.56}, "agreement": "The slab's 3 methods with dispersion span 0.29 eV, or 23% of r²SCAN+rVV10's value."}, {"quantity": "reaction energy with all the products on the surface, from the reactants apart"}, {"quantity": "reaction energy with the by-product in the gas, from the reactants apart"}, {"quantity": "desorption energy of the by-product, which includes the surface's relaxation afterwards, with no barrier searched for"}], "states": [{"state": "the path's start", "is": "a minimum", "energy_eV": -0.17, "lengths_Å": {"H228–C190": 2.16, "O227–H228": 0.98, "O227–Ru84": 2.4, "C190–Ru78": 2.24, "C190–Ru79": 2.18, "C190–Ru83": 2.4, "N219–Ru99": 2.45}}, {"state": "saddle 1", "is": "a saddle", "lengths_Å": {"H228–C190": 2.32, "O227–H228": 1.38, "O227–Ru84": 2.15, "C190–Ru78": 2.23, "C190–Ru79": 2.14, "C190–Ru83": 2.4, "N219–Ru99": 2.43}, "angles_deg": {"O227–H228–C190": 106, "Ru78–C190–H228": 123, "Ru79–C190–H228": 49, "Ru83–C190–H228": 76}, "imaginary_wavenumber_per_cm": 1184, "bonded_neighbours_Å": {"Ru78": "H192 1.83, C190 2.23, 9 Ru at 2.56 to 2.72", "Ru79": "H228 1.87, C190 2.14, 9 Ru at 2.65 to 2.74", "Ru83": "C190 2.40, 9 Ru at 2.57 to 2.72", "Ru84": "H228 1.94, O227 2.15, 9 Ru at 2.56 to 2.74", "Ru99": "N219 2.43, 9 Ru at 2.64 to 2.76", "C190": "H191 1.13, H192 1.18, Si185 1.87, Ru79 2.14, Ru78 2.23, Ru83 2.40", "N219": "C220 1.47, C218 1.48, Si185 1.82, Ru99 2.43", "O227": "H229 0.97, Ru84 2.15", "H228": "Ru79 1.87, Ru84 1.94"}, "bader_charges_e": {"Ru78": 0.05, "Ru79": 0.05, "Ru83": 0.03, "Ru84": 0.19, "Ru99": 0.1, "C190": -1.08, "N219": -1.41, "O227": -1.09, "H228": 0.17}, "work_function_eV": 3.19, "dipole_e_Å": 1.71}, {"state": "intermediate 1", "is": "a minimum", "energy_eV": -0.86, "lengths_Å": {"H228–C190": 2.78, "O227–H228": 2.88, "O227–Ru84": 2.15, "C190–Ru78": 2.27, "C190–Ru79": 2.17, "C190–Ru83": 2.42, "N219–Ru99": 2.42}, "bonded_neighbours_Å": {"Ru78": "H192 1.87, C190 2.27, 9 Ru at 2.56 to 2.72", "Ru79": "H228 1.83, C190 2.17, 9 Ru at 2.62 to 2.77", "Ru83": "C190 2.42, 9 Ru at 2.55 to 2.72", "Ru84": "H228 1.88, O227 2.15, 9 Ru at 2.58 to 2.79", "Ru99": "N219 2.42, 9 Ru at 2.63 to 2.77", "C190": "H191 1.12, H192 1.17, Si185 1.86, Ru79 2.17, Ru78 2.27, Ru83 2.42", "N219": "C220 1.48, C218 1.48, Si185 1.81, Ru99 2.42", "O227": "H229 0.96, Ru88 2.14, Ru84 2.15", "H228": "Ru79 1.83, Ru80 1.86, Ru84 1.88"}, "bader_charges_e": {"Ru78": 0.05, "Ru79": 0.15, "Ru83": 0.13, "Ru84": 0.23, "Ru99": 0.1, "N219": -1.41, "O227": -1.12, "H228": -0.26}, "work_function_eV": 3.13, "dipole_e_Å": 1.76, "other_bonds_since_the_reactants": "Ru79–H228, Ru80–H228, Ru84–H228 and Ru88–O227 formed"}, {"state": "saddle 2", "is": "a saddle", "energy_eV": -0.78, "lengths_Å": {"H228–C190": 2.78, "O227–H228": 3.37, "O227–Ru84": 2.15, "C190–Ru78": 2.27, "C190–Ru79": 2.17, "C190–Ru83": 2.42, "N219–Ru99": 2.44}, "angles_deg": {"O227–H228–C190": 62, "Ru78–C190–H228": 113, "Ru79–C190–H228": 39, "Ru83–C190–H228": 90}, "imaginary_wavenumber_per_cm": 365, "bonded_neighbours_Å": {"Ru78": "H192 1.86, C190 2.27, 9 Ru at 2.56 to 2.72", "Ru79": "H228 1.75, C190 2.17, 9 Ru at 2.63 to 2.74", "Ru83": "C190 2.42, 9 Ru at 2.55 to 2.73", "Ru84": "O227 2.15, 9 Ru at 2.58 to 2.79", "Ru99": "N219 2.44, 9 Ru at 2.63 to 2.77", "C190": "H191 1.12, H192 1.17, Si185 1.86, Ru79 2.17, Ru78 2.27, Ru83 2.42", "N219": "C220 1.48, C218 1.48, Si185 1.82, Ru99 2.44", "O227": "H229 0.96, Ru84 2.15, Ru88 2.16", "H228": "Ru79 1.75, Ru80 1.80"}, "bader_charges_e": {"Ru78": 0.04, "Ru79": 0.16, "Ru83": 0.13, "Ru84": 0.21, "Ru99": 0.1, "N219": -1.41, "O227": -1.13, "H228": -0.25}, "work_function_eV": 3.13, "dipole_e_Å": 1.76, "other_bonds_since_the_reactants": "Ru80–H228 and Ru88–O227 formed"}, {"state": "intermediate 2", "is": "a minimum", "energy_eV": -0.95, "lengths_Å": {"H228–C190": 3.09, "O227–H228": 4.27, "O227–Ru84": 2.15, "C190–Ru78": 2.28, "C190–Ru79": 2.18, "C190–Ru83": 2.4, "N219–Ru99": 2.45}, "bonded_neighbours_Å": {"Ru78": "H192 1.86, C190 2.28, 9 Ru at 2.56 to 2.72", "Ru79": "H228 1.87, C190 2.18, 9 Ru at 2.62 to 2.73", "Ru83": "C190 2.40, 9 Ru at 2.55 to 2.73", "Ru84": "O227 2.15, 9 Ru at 2.57 to 2.78", "Ru99": "N219 2.45, 9 Ru at 2.64 to 2.76", "C190": "H191 1.12, H192 1.17, Si185 1.85, Ru79 2.18, Ru78 2.28, Ru83 2.40", "N219": "C220 1.48, C218 1.48, Si185 1.82, Ru99 2.45", "O227": "H229 0.96, Ru84 2.15, Ru88 2.16", "H228": "Ru79 1.87, Ru80 1.89, Ru100 1.89"}, "bader_charges_e": {"Ru78": 0.05, "Ru79": 0.17, "Ru83": 0.13, "Ru84": 0.17, "Ru99": 0.1, "C190": -1.11, "N219": -1.41, "O227": -1.13, "H228": -0.3}, "work_function_eV": 3.13, "dipole_e_Å": 1.76, "other_bonds_since_the_reactants": "Ru79–H228, Ru80–H228, Ru88–O227 and Ru100–H228 formed"}, {"state": "saddle 3", "is": "a saddle", "energy_eV": 0.32, "lengths_Å": {"H228–C190": 1.52, "O227–Ru84": 2.17, "C190–Ru78": 2.66, "C190–Ru79": 2.25, "C190–Ru83": 3.21, "N219–Ru99": 3.97}, "angles_deg": {"O227–H228–C190": 46, "Ru78–C190–H228": 90, "Ru79–C190–H228": 49, "Ru83–C190–H228": 106}, "imaginary_wavenumber_per_cm": 1058, "bonded_neighbours_Å": {"Ru78": "9 Ru at 2.57 to 2.75", "Ru79": "H228 1.70, C190 2.25, 9 Ru at 2.62 to 2.74", "Ru83": "O227 2.18, 9 Ru at 2.56 to 2.74", "Ru84": "O227 2.17, 9 Ru at 2.59 to 2.76", "Ru99": "9 Ru at 2.53 to 2.75", "C190": "H191 1.10, H192 1.13, Si185 1.90, Ru79 2.25", "N219": "C220 1.45, C218 1.45, Si185 1.72", "O227": "H229 0.97, Ru84 2.17, Ru83 2.18, Ru88 2.19", "H228": "Ru79 1.70"}, "bader_charges_e": {"Ru78": 0.0, "Ru79": 0.06, "Ru83": 0.14, "Ru84": 0.13, "Ru99": -0.01, "C190": -0.91, "N219": -1.54, "O227": -1.16, "H228": -0.02}, "work_function_eV": 3.27, "dipole_e_Å": 1.64, "other_bonds_since_the_reactants": "Ru88–O227 formed"}, {"state": "the path's end", "is": "a minimum", "lengths_Å": {"H228–C190": 1.09, "O227–H228": 4.19, "O227–Ru84": 2.16, "C190–Ru78": 4.88, "C190–Ru79": 3.87, "C190–Ru83": 4.69, "N219–Ru99": 4.26}, "bonded_neighbours_Å": {"Ru78": "9 Ru at 2.57 to 2.71", "Ru79": "9 Ru at 2.54 to 2.73", "Ru83": "O227 2.13, 9 Ru at 2.58 to 2.73", "Ru84": "O227 2.16, 9 Ru at 2.58 to 2.79", "Ru99": "9 Ru at 2.56 to 2.72", "C190": "H228 1.09, H191 1.10, H192 1.10, Si185 1.87", "N219": "C220 1.44, C218 1.44, Si185 1.73", "O227": "H229 0.97, Ru83 2.13, Ru84 2.16, Ru88 2.25", "H228": "C190 1.09"}, "bader_charges_e": {"Ru78": -0.06, "Ru79": -0.06, "Ru83": 0.13, "Ru84": 0.13, "Ru99": -0.06, "C190": -0.74, "N219": -1.52, "H228": 0.0}, "work_function_eV": 3.4, "dipole_e_Å": 1.53, "other_bonds_since_the_reactants": "Ru83–O227 and Ru88–O227 formed, and Ru78–H192 parted"}, {"state": "the surface after the step", "is": "a minimum", "lengths_Å": {"O227–Ru84": 2.16}, "bonded_neighbours_Å": {"Ru78": "9 Ru at 2.57 to 2.71", "Ru79": "9 Ru at 2.54 to 2.73", "Ru83": "O227 2.13, 9 Ru at 2.58 to 2.73", "Ru84": "O227 2.16, 9 Ru at 2.58 to 2.80", "Ru99": "9 Ru at 2.56 to 2.72", "O227": "H229 0.96, Ru83 2.13, Ru84 2.16, Ru88 2.24"}, "bader_charges_e": {"Ru78": -0.07, "Ru79": -0.07, "Ru83": 0.13, "Ru84": 0.13, "Ru99": -0.07, "O227": -1.16}, "work_function_eV": 3.39, "dipole_e_Å": 1.54, "other_bonds_since_the_reactants": "Ru83–O227 and Ru88–O227 formed"}, {"state": "the leaving gas", "is": "a molecule of SiC₁₂H₂₉N", "lengths_Å": {"H228–C190": 1.09}, "bonded_neighbours_Å": {"C190": "H192 1.09, H228 1.09, H191 1.09, Si185 1.87", "N219": "C220 1.44, C218 1.45, Si185 1.73", "H228": "C190 1.09"}, "bader_charges_e": {"C190": -0.73, "N219": -1.53, "H228": 0.0}, "homo_lumo_gap_eV": {"r²SCAN+rVV10": 4.68}}], "vibrations_at_its_top": {"method": "r²SCAN+rVV10, harmonic, with imaginary wavenumbers written as negative", "moving_atoms": "C12H31NOSi", "zero_point_energy_less_the_reactants_eV": -0.09, "wavenumbers_per_cm": [3683, 3138, 3115, 3096, 3089, 3082, 3078, 3078, 3061, 3043, 3041, 3037, 3030, 3021, 3015, 3012, 3005, 3004, 2997, 2988, 2986, 2980, 2976, 2969, 2968, 2960, 2956, 2946, 2648, 2123, 1500, 1489, 1487, 1482, 1482, 1477, 1473, 1471, 1468, 1467, 1463, 1458, 1448, 1439, 1432, 1424, 1414, 1408, 1391, 1384, 1378, 1364, 1361, 1338, 1328, 1324, 1313, 1285, 1278, 1264, 1251, 1243, 1241, 1221, 1191, 1182, 1160, 1143, 1134, 1120, 1113, 1099, 1096, 1088, 1068, 1053, 1044, 1040, 1034, 998, 972, 964, 949, 925, 923, 910, 884, 842, 816, 796, 779, 757, 751, 729, 688, 662, 653, 638, 634, 596, 524, 461, 440, 422, 404, 401, 389, 383, 378, 360, 334, 326, 293, 288, 274, 268, 266, 262, 258, 245, 211, 201, 199, 193, 170, 150, 142, 125, 117, 103, 87, 80, 76, 63, 49, 38, 28, -1187]}, "positions_Å": {"saddle 1": "Ru78 6.77 0.77 12.28; Ru79 4.06 0.78 12.40; Ru83 5.41 3.12 12.31; Ru84 2.68 3.15 12.31; Ru99 5.38 -1.56 12.40; Si185 4.90 0.26 15.36; C186 3.16 0.23 16.04; H187 3.12 -0.44 16.90; H188 2.41 -0.09 15.31; H189 2.90 1.24 16.38; C190 5.42 1.37 13.95; H191 5.47 2.43 14.33; H192 6.55 1.05 14.07; C193 10.93 7.00 18.48; C194 9.45 6.64 18.50; C195 9.13 5.40 17.67; C196 7.67 4.98 17.79; C197 7.29 3.77 16.93; C198 7.87 2.46 17.44; C199 7.41 1.25 16.62; C200 5.94 0.86 16.83; H201 11.14 7.91 19.05; H202 11.29 7.16 17.46; H203 11.53 6.19 18.91; H204 9.13 6.48 19.53; H205 8.86 7.49 18.12; H206 9.37 5.59 16.62; H207 9.78 4.58 17.99; H208 7.43 4.77 18.84; H209 7.04 5.83 17.50; H210 7.61 3.94 15.90; H211 6.19 3.70 16.90; H212 8.96 2.51 17.42; H213 7.58 2.32 18.49; H214 8.04 0.39 16.86; H215 7.62 1.48 15.57; H216 5.84 0.18 17.69; H217 5.37 1.76 17.13; C218 4.40 -2.42 15.33; N219 5.36 -1.41 14.82; C220 6.69 -1.73 15.36; H221 3.39 -2.19 14.98; H222 4.68 -3.40 14.93; H223 4.41 -2.46 16.43; H224 7.44 -1.05 14.94; H225 6.96 -2.74 15.09; H226 6.72 -1.65 16.46; O227 2.91 2.95 14.44; H228 3.17 1.84 13.66; H229 3.73 3.44 14.57", "the surface after the step": "Ru78 6.75 0.76 12.30; Ru79 4.04 0.73 12.29; Ru83 5.40 3.10 12.31; Ru84 2.73 3.11 12.32; Ru88 4.06 5.40 12.31; Ru99 5.39 -1.54 12.30; O227 4.10 3.78 13.85; H229 4.14 3.59 14.80"}, "notes_on_the_results": {"doubts": ["The path's start lies 0.41 eV above the adsorbed complex. No path up to it was converged, so a higher saddle may lie there.", "In saddle 1 the molecule comes within 2.3 Å of its periodic image, so the values are those of a crowded layer."]}}], "notes_on_the_results": {"doubts": ["The layer is crowded, in that its weakest molecule gains up to 1.3 eV less than a lone one in r²SCAN+rVV10. Any one molecule's loss can relieve that, so a fast loss may only thin the layer.", "Of the layer's molecules, 1 broke further as it was packed. Only the others were tried, and the best held of those where the better-held half has none."]}, "run_times": ["r²SCAN+rVV10 relaxation, with the learned potential PET-MAD choosing the steps, 6 runs (186 to 229 atoms): 318 to 1,458 s each on 16 vCPUs (Intel Xeon).", "r²SCAN+rVV10 single point, with a search for lower electronic states, 2 runs (226 atoms): 6,893 to 7,003 s each on 16 vCPUs (Intel Xeon).", "r²SCAN+rVV10 relaxation of a molecule in the DFT code, with the learned potential PET-MAD choosing the steps (3 atoms): 14 s on 8 vCPUs (AMD EPYC).", "r²SCAN+rVV10 single point of a molecule in the DFT code, with a search for lower electronic states (3 atoms): 15 s on 8 vCPUs (AMD EPYC).", "search for the step's paths with the learned potential PET-MAD and D3(BJ) (229 atoms): 14,572 s on 32 vCPUs (AMD EPYC).", "r²SCAN+rVV10 search for saddles and their ends in the DFT code, with the learned potential PET-MAD choosing the steps (229 atoms): 29,103 s on 16 vCPUs (AMD EPYC).", "a run of the DFT code that needed more memory, 11 runs (186 to 229 atoms): 1,075 to 5,040 s each on 16 vCPUs (AMD EPYC, Intel Xeon).", "r²SCAN+rVV10 single point, with a search for lower electronic states, 11 runs (186 to 229 atoms): 950 to 3,497 s each on 32 vCPUs (AMD EPYC, Intel Xeon).", "r²SCAN+rVV10 relaxation of a molecule in the DFT code, with the learned potential PET-MAD choosing the steps (43 atoms): 60 s on 16 vCPUs (AMD EPYC).", "r²SCAN+rVV10 single point of a molecule in the DFT code, with a search for lower electronic states (43 atoms): 129 s on 16 vCPUs (Intel Xeon).", "anneals by molecular dynamics, and relaxations with a learned potential, and not DFT (186 atoms): 58 s on one shared H100.", "rev-vdW-DF2 single point of a molecule in the DFT code, with a search for lower electronic states (3 atoms): 9 s on 8 vCPUs (AMD EPYC).", "optB88-vdW single point of a molecule in the DFT code, with a search for lower electronic states (3 atoms): 16 s on 8 vCPUs (AMD EPYC).", "RPBE single point of a molecule in the DFT code, with a search for lower electronic states (3 atoms): 6 s on 8 vCPUs (AMD EPYC).", "rev-vdW-DF2 single point of a molecule in the DFT code, with a search for lower electronic states (43 atoms): 57 s on 16 vCPUs (Intel Xeon).", "optB88-vdW single point of a molecule in the DFT code, with a search for lower electronic states (43 atoms): 107 s on 16 vCPUs (Intel Xeon).", "RPBE single point of a molecule in the DFT code, with a search for lower electronic states (43 atoms): 51 s on 16 vCPUs (Intel Xeon).", "rev-vdW-DF2 single point, with a search for lower electronic states (226 atoms): 3,744 s on 16 vCPUs (Intel Xeon).", "optB88-vdW single point, with a search for lower electronic states (226 atoms): 1,491 s on 16 vCPUs (Intel Xeon).", "RPBE single point, with a search for lower electronic states (226 atoms): 3,089 s on 16 vCPUs (Intel Xeon).", "rev-vdW-DF2 single points on 8 structures in the DFT code, with a search for lower electronic states (229 atoms): 9,171 s on 16 vCPUs (Intel Xeon).", "optB88-vdW single points on 8 structures in the DFT code, with a search for lower electronic states (229 atoms): 27,328 s on 16 vCPUs (Intel Xeon).", "RPBE single points on 8 structures in the DFT code, with a search for lower electronic states (229 atoms): 10,625 s on 16 vCPUs (Intel Xeon).", "r²SCAN+rVV10 force constants by finite differences in the DFT code, 19 runs (43 to 229 atoms): 1,027 to 21,933 s each on 16 vCPUs (AMD EPYC, Intel Xeon).", "r²SCAN+rVV10 force constants by finite differences in the DFT code (3 atoms): 57 s on 8 vCPUs (AMD EPYC)."]}